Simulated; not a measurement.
{"material": "amorphous SiO₂/largely crystalline HfO₂ with an oxide layer of V, at 10.9×10¹⁴ cations/cm²", "family": "thinner and thicker dipole layers between amorphous silica and largely crystalline hafnia", "design": {"dopant": "V", "codopant": null, "share": 50, "cations": 12}, "added_cations_1e14_per_cm2": {"V": 10.88}, "method": "Learned potentials made this structure. NEP89 quenched the two films, and PET-MAD relaxed them, and then, with every mass set to 25 u, melted the middle of the stack at 5000 K, held it at 3200 K for 4.5 ps, cooled it to 1400 K in 9 ps and then to 100 K, and relaxed it. r²SCAN at 500 eV (PAW, Γ point, dipole correction) then relaxed it for up to 12 steps, towards 0.12 eV/Å. Atoms tagged 0 stayed where the potentials put them, and those tagged 2 moved as one body. The undoped stacks' and crystalline oxides' values were calculated beforehand in the DFT code, with the same PAW files. A threshold shift is the vacuum step of a blank, which is the same stack with a layer of HfO₂, less this stack's. Each film's order is measured by the strongest Bragg peak of its outermost 12 cations, which is 1 in a perfect crystal. With only that many atoms, even a glass has a sizeable peak by chance. They are mostly atoms that are held during the melt, so either film can be less ordered nearer the layer. A cell counts only if a chain of bonds to oxygen joins the silica to the hafnia. By our own rule, a bond is within 1.25 times the sum of two covalent radii, or 3.1 Å for Ag, Cd, Hg, Tl, Pb, Bi and Po. This test wasn't applied to the blank's cells, or to those of the check against measurements. The blank's layer has as many cations as this one. What HSE06 adds to the blank is taken from a blank with eight.", "check_against_measurements": "At this dose the method failed its check. With La, Al and Y, mean shifts from the blank were 0.37 V off, where predicting no shift gives 0.29, though the three came out in the measured order. From the stack with no layer, which wasn't the check's zero, they were 0.20 V off. The measured values were interpolated or scaled from other doses, and the other elements and quantities are unchecked at this one. No measured shift was compared for V.", "limits": "There is no silicon channel, gate metal or fixed charge, and the layer was put at the interface by hand. The potentials have no explicit long-range electrostatics. PET-MAD's energies favour large dipoles more than r²SCAN's do, so it probably exaggerates differences between layers. The slab's free faces can set its gap. The melt's height is fixed by an assumed volume for each oxide, which the added thickness mostly repeats.", "zero_of_the_shifts": "The blank only adds HfO₂ to HfO₂, which should shift nothing, yet its vacuum step lies 0.41 ± 0.05 V from that of the stack with no layer, for an unknown cause. So the zero of these shifts is unsure by about that much, and those from the blank were mostly more negative than the measured ones.", "threshold_shift_of_all_cells_V": {"mean": -0.652, "standard_error": 0.079, "cells": 111, "mean_from_the_stack_with_no_layer": -0.259}, "r2SCAN": {"vacuum_step_hafnia_less_silica_eV": 0.026, "slab_gap_eV": 2.196, "highest_filled_state_shares": {"O": 0.94, "Si": 0.0, "Hf": 0.05, "V": 0.01}, "lowest_empty_state_shares": {"O": 0.27, "Si": 0.0, "Hf": 0.01, "V": 0.72}, "threshold_shift_V": -1.464, "largest_force_left_eV_per_angstrom": 0.136, "dopants": {"V": {"effective_coordination_number": 3.78, "oxygen_bond_angstrom": 1.713, "share_of_its_oxygens_on_Si": 0.12, "share_of_its_oxygens_on_Hf": 0.54}}, "strongest_Bragg_peak_of_the_outermost": {"Hf": 1.0, "Si": 0.5}, "fewest_bonds_to_cut_to_part_the_films": 4, "Si_O_Si_bridges": 45, "oxygens_on_one_Si": 5, "O_O_bonds": 0}, "structure_from_the_learned_potentials": {"cell_angstrom": [10.5, 10.5, 32.0], "elements": "O Si Si O O Si Si O O Si O O O O O O Si Si O O O O O Si O O O O O Si O O Si Si Si O O O O O Si O Si O O Si O Si O O O O O O Si Si Si O Si O Si O O O O O Si Si Si O O O O O Hf O O O O O Hf O Hf O Hf O O O O Hf O O O O O Hf O Hf Hf O Hf O O Hf Hf O O O O Hf O O Hf O O Hf Hf O Hf Hf O Hf Hf O O O Hf O O O O Hf O Hf O O Hf Hf O O O O O O O O O V O V O O O O O O O O O O O V O V V O V V O O V O V V O O O O O O O V O O V O", "tags": "100010010110110111110011000011111010011100101100100110011100101100100111222212212121221211222221122221211212112212211212111111212112211222111111111111111111111111111111111111111111111111", "positions_angstrom": [[2.134, 4.588, 10.372], [0.858, 0.258, 6.798], [0.683, 7.931, 6.45], [0.767, 7.976, 8.081], [8.318, 3.824, 13.233], [5.648, 7.048, 6.705], [1.409, 3.101, 6.864], [4.037, 6.688, 13.149], [6.904, 7.275, 5.653], [3.513, 0.921, 11.914], [10.299, 9.446, 12.234], [8.52, 2.298, 8.326], [2.985, 1.858, 10.63], [8.986, 1.55, 15.815], [2.857, 6.079, 8.17], [2.304, 10.431, 12.206], [2.494, 6.721, 13.697], [9.284, 2.965, 12.274], [8.535, 8.04, 10.816], [1.698, 8.669, 10.481], [10.346, 3.455, 6.605], [1.143, 9.414, 5.916], [3.545, 1.798, 13.271], [9.134, 9.499, 11.095], [4.306, 6.373, 6.049], [8.108, 4.556, 7.104], [7.948, 8.412, 7.737], [8.141, 2.042, 5.853], [7.825, 10.406, 11.475], [7.597, 2.577, 9.631], [8.74, 6.075, 12.34], [4.942, 0.212, 11.583], [4.728, 5.723, 12.061], [8.178, 8.204, 6.117], [6.356, 0.144, 10.774], [1.36, 10.481, 8.321], [1.685, 6.778, 5.923], [0.151, 3.746, 11.832], [6.232, 9.422, 9.706], [1.814, 8.086, 13.171], [8.206, 0.493, 6.406], [6.148, 6.028, 7.853], [7.607, 5.284, 13.187], [6.993, 0.261, 7.501], [0.138, 6.212, 10.721], [1.387, 9.134, 12.046], [1.627, 2.932, 8.45], [8.802, 3.104, 6.93], [9.961, 9.8, 9.726], [5.395, 8.51, 7.434], [6.852, 3.969, 9.356], [8.582, 2.635, 10.882], [4.132, 4.22, 12.167], [9.749, 0.4, 6.921], [2.838, 5.842, 6.576], [2.681, 3.064, 9.658], [9.024, 6.532, 10.81], [6.313, 5.594, 12.227], [6.639, 9.308, 8.17], [1.596, 1.596, 6.23], [0.957, 5.079, 11.533], [2.412, 4.269, 6.291], [4.294, 6.229, 10.534], [6.435, 1.517, 9.936], [9.667, 7.594, 5.927], [8.064, 9.692, 5.412], [3.459, 5.374, 9.482], [0.899, 9.18, 9.172], [7.376, 5.182, 8.422], [8.392, 5.918, 9.451], [9.718, 1.613, 13.037], [3.988, 3.875, 9.107], [4.631, 6.488, 24.777], [4.3, 8.237, 26.588], [3.152, 9.988, 26.162], [7.109, 4.738, 26.542], [7.024, 2.533, 20.926], [9.554, 8.241, 26.585], [7.152, 9.991, 24.582], [6.744, 10.366, 20.281], [0.488, 1.238, 25.056], [5.331, 7.587, 16.86], [5.745, 4.737, 25.063], [9.802, 6.408, 21.79], [3.155, 2.987, 26.16], [1.857, 4.743, 26.538], [1.67, 9.855, 20.887], [7.158, 6.482, 24.58], [1.973, 2.181, 20.355], [6.72, 9.84, 22.329], [4.628, 2.988, 24.769], [4.626, 9.991, 24.777], [9.879, 6.491, 24.772], [1.856, 1.238, 26.528], [9.553, 4.743, 26.588], [2.714, 10.117, 22.6], [3.102, 5.218, 22.447], [8.408, 6.488, 26.165], [5.743, 1.24, 25.067], [9.551, 1.234, 26.584], [8.406, 2.989, 26.17], [8.491, 0.638, 22.159], [1.903, 2.992, 24.576], [1.483, 2.834, 22.21], [7.618, 6.629, 22.415], [7.158, 2.988, 24.584], [6.088, 2.555, 13.043], [9.879, 2.992, 24.78], [8.386, 8.6, 22.271], [1.367, 0.746, 19.269], [9.872, 9.988, 24.767], [7.112, 8.238, 26.534], [8.194, 1.148, 19.821], [1.903, 9.985, 24.575], [1.907, 6.488, 24.575], [7.996, 2.675, 22.621], [10.049, 9.776, 21.835], [4.297, 1.242, 26.588], [3.107, 8.146, 20.136], [3.155, 6.487, 26.163], [6.949, 6.369, 20.607], [4.932, 1.82, 21.388], [1.454, 6.6, 22.311], [3.912, 5.091, 17.164], [5.801, 5.119, 22.838], [3.235, 10.01, 19.009], [0.494, 4.742, 25.061], [4.803, 4.085, 14.925], [1.859, 8.24, 26.532], [0.646, 4.664, 23.044], [0.625, 8.418, 22.966], [8.406, 9.987, 26.164], [7.109, 1.242, 26.543], [6.044, 6.78, 18.897], [8.616, 10.222, 18.243], [4.299, 4.734, 26.583], [0.492, 8.242, 25.057], [5.741, 8.239, 25.064], [1.031, 4.543, 20.803], [6.142, 1.32, 22.988], [9.376, 5.03, 19.468], [10.088, 0.595, 20.212], [4.37, 6.348, 20.258], [4.556, 10.243, 21.633], [7.157, 5.667, 14.692], [0.7, 10.479, 15.066], [2.057, 1.099, 17.239], [10.104, 5.464, 17.969], [2.371, 6.516, 15.276], [8.942, 2.658, 17.215], [7.697, 7.825, 18.458], [8.328, 4.647, 22.485], [3.093, 8.101, 22.216], [1.567, 7.025, 20.405], [0.687, 9.506, 17.778], [0.75, 0.958, 22.873], [7.069, 3.32, 15.95], [4.891, 1.447, 19.414], [4.499, 3.72, 20.865], [2.843, 7.311, 18.1], [6.495, 5.289, 17.529], [4.992, 10.288, 19.02], [3.076, 9.295, 16.05], [4.885, 9.049, 16.193], [4.688, 3.135, 13.479], [7.659, 2.36, 18.258], [9.922, 4.749, 21.221], [4.545, 5.215, 21.613], [9.824, 2.895, 21.638], [0.745, 2.732, 14.988], [6.27, 4.688, 15.944], [9.958, 7.078, 17.542], [9.178, 8.647, 18.483], [1.65, 10.157, 16.532], [5.488, 10.31, 17.384], [5.554, 9.239, 14.765], [6.024, 8.092, 22.965], [3.25, 1.706, 22.566], [9.706, 8.604, 20.045], [5.156, 8.54, 19.48], [10.204, 2.154, 18.15], [2.637, 6.047, 17.043], [1.264, 5.084, 17.759], [9.282, 4.398, 16.86], [10.328, 1.479, 14.7], [1.704, 5.56, 12.847]]}, "structure_after_r2SCAN": {"cell_angstrom": [10.5, 10.5, 32.0], "elements": "O Si Si O O Si Si O O Si O O O O O O Si Si O O O O O Si O O O O O Si O O Si Si Si O O O O O Si O Si O O Si O Si O O O O O O Si Si Si O Si O Si O O O O O Si Si Si O O O O O Hf O O O O O Hf O Hf O Hf O O O O Hf O O O O O Hf O Hf Hf O Hf O O Hf Hf O O O O Hf O O Hf O O Hf Hf O Hf Hf O Hf Hf O O O Hf O O O O Hf O Hf O O Hf Hf O O O O O O O O O V O V O O O O O O O O O O O V O V V O V V O O V O V V O O O O O O O V O O V O", "tags": "100010010110110111110011000011111010011100101100100110011100101100100111222212212121221211222221122221211212112212211212111111212112211222111111111111111111111111111111111111111111111111", "positions_angstrom": [[2.278, 4.606, 10.318], [0.858, 0.258, 6.798], [0.683, 7.931, 6.45], [0.767, 7.976, 8.081], [8.534, 3.747, 13.23], [5.648, 7.048, 6.705], [1.409, 3.101, 6.864], [4.262, 6.668, 12.915], [6.904, 7.275, 5.653], [3.575, 0.931, 11.85], [10.381, 9.342, 12.249], [8.52, 2.298, 8.326], [3.102, 1.868, 10.548], [9.583, 1.726, 15.595], [2.857, 6.079, 8.17], [2.3, 10.504, 12.069], [2.756, 6.741, 13.525], [9.461, 2.95, 12.188], [8.589, 7.987, 10.837], [1.742, 8.653, 10.442], [10.346, 3.455, 6.605], [1.143, 9.414, 5.916], [3.665, 1.79, 13.203], [9.183, 9.445, 11.142], [4.306, 6.373, 6.049], [8.108, 4.556, 7.104], [7.948, 8.412, 7.737], [8.141, 2.042, 5.853], [7.88, 10.358, 11.51], [7.623, 2.588, 9.643], [8.945, 5.985, 12.295], [4.968, 0.147, 11.543], [4.968, 5.639, 11.9], [8.178, 8.204, 6.117], [6.417, 0.117, 10.806], [1.36, 10.481, 8.321], [1.685, 6.778, 5.923], [0.302, 3.755, 11.713], [6.295, 9.409, 9.714], [2.073, 8.135, 13.092], [8.206, 0.493, 6.406], [6.148, 6.028, 7.853], [7.802, 5.201, 13.15], [6.993, 0.261, 7.501], [0.237, 6.206, 10.604], [1.48, 9.138, 12.004], [1.627, 2.932, 8.45], [8.802, 3.104, 6.93], [9.979, 9.784, 9.76], [5.395, 8.51, 7.434], [6.852, 3.969, 9.356], [8.661, 2.694, 10.836], [4.343, 4.155, 11.96], [9.749, 0.4, 6.921], [2.838, 5.842, 6.576], [2.755, 3.066, 9.592], [9.12, 6.492, 10.768], [6.545, 5.49, 12.124], [6.639, 9.308, 8.17], [1.596, 1.596, 6.23], [1.078, 5.11, 11.449], [2.412, 4.269, 6.291], [4.544, 6.166, 10.368], [6.508, 1.492, 9.968], [9.667, 7.594, 5.927], [8.064, 9.692, 5.412], [3.585, 5.347, 9.402], [0.899, 9.18, 9.172], [7.376, 5.182, 8.422], [8.429, 5.905, 9.421], [9.993, 1.565, 12.818], [4.036, 3.848, 8.946], [5.228, 6.693, 24.364], [4.898, 8.442, 26.175], [3.749, 10.193, 25.75], [7.706, 4.943, 26.129], [7.619, 2.747, 20.531], [10.151, 8.446, 26.173], [7.749, 10.196, 24.17], [7.35, 10.55, 19.88], [1.085, 1.443, 24.643], [5.979, 7.67, 16.47], [6.342, 4.942, 24.651], [10.468, 6.63, 21.383], [3.752, 3.192, 25.747], [2.454, 4.948, 26.126], [2.317, 10.062, 20.491], [7.755, 6.687, 24.168], [2.706, 2.352, 19.98], [7.347, 10.036, 21.924], [5.225, 3.193, 24.356], [5.224, 10.195, 24.365], [10.476, 6.696, 24.36], [2.453, 1.443, 26.116], [10.15, 4.948, 26.176], [3.316, 10.353, 22.226], [3.682, 5.356, 22.051], [9.005, 6.693, 25.753], [6.34, 1.445, 24.654], [10.148, 1.439, 26.171], [9.003, 3.194, 25.758], [9.115, 0.874, 21.695], [2.5, 3.197, 24.163], [2.132, 3.045, 21.808], [8.329, 6.878, 22.061], [7.755, 3.193, 24.171], [6.281, 2.43, 12.862], [10.476, 3.197, 24.367], [9.044, 8.846, 21.886], [2.067, 0.966, 18.847], [10.469, 10.193, 24.354], [7.709, 8.442, 26.121], [8.828, 1.332, 19.493], [2.5, 10.19, 24.162], [2.504, 6.692, 24.163], [8.591, 2.916, 22.215], [10.711, 10.012, 21.412], [4.894, 1.447, 26.175], [3.827, 8.394, 19.851], [3.752, 6.692, 25.751], [7.707, 6.644, 20.258], [5.533, 1.991, 20.943], [2.093, 6.815, 21.915], [4.663, 5.163, 16.815], [6.412, 5.254, 22.424], [3.899, 10.202, 18.598], [1.09, 4.947, 24.648], [5.065, 4.098, 14.626], [2.456, 8.445, 26.12], [1.231, 4.865, 22.615], [1.25, 8.646, 22.548], [9.003, 10.192, 25.752], [7.706, 1.447, 26.13], [6.778, 7.001, 18.587], [9.284, 10.473, 17.856], [4.896, 4.939, 26.17], [1.089, 8.446, 24.645], [6.338, 8.444, 24.651], [1.66, 4.714, 20.375], [6.731, 1.506, 22.56], [10.036, 5.315, 19.057], [10.768, 0.854, 19.776], [5.082, 6.561, 19.95], [5.126, 10.42, 21.164], [7.368, 5.62, 14.63], [1.258, 10.556, 14.754], [2.851, 1.168, 16.76], [10.783, 5.716, 17.586], [2.778, 6.525, 15.108], [9.925, 2.896, 16.893], [8.375, 8.055, 17.988], [8.986, 4.876, 22.1], [3.728, 8.311, 21.892], [2.295, 7.236, 20.023], [1.378, 9.687, 17.429], [1.378, 1.165, 22.454], [7.059, 3.274, 15.994], [5.596, 1.63, 18.938], [5.105, 3.894, 20.434], [3.574, 7.438, 17.744], [7.13, 5.384, 17.429], [5.652, 10.471, 18.564], [3.726, 9.319, 15.595], [5.55, 9.109, 15.758], [4.898, 3.083, 13.31], [8.727, 2.743, 18.036], [10.572, 4.951, 20.843], [5.145, 5.362, 21.235], [10.438, 3.114, 21.233], [1.228, 2.801, 14.517], [6.477, 4.732, 15.974], [10.658, 7.316, 17.126], [9.85, 8.896, 18.068], [2.346, 10.237, 16.132], [6.122, 10.42, 16.919], [6.234, 9.24, 14.327], [6.662, 8.293, 22.542], [3.888, 1.903, 22.198], [10.347, 8.825, 19.639], [5.813, 8.741, 19.076], [11.295, 2.412, 17.656], [3.32, 6.13, 16.796], [1.96, 5.263, 17.567], [10.052, 4.615, 16.416], [10.824, 1.511, 14.389], [1.854, 5.625, 12.732]]}, "notes_on_the_results": {"note": "This is one small cell. Its step scatters from cell to cell by 0.6 to 1.2 V, depending on the layer, so only the mean of many is a prediction. A state's shares are as the DFT code divides it among the atoms, and another division would give other shares. In 27 of the 111 cells in the mean, cutting 3 bonds or fewer would part the two films. The other 84 have a mean shift of −0.61 ± 0.08 V."}, "run_times": ["melt and quench of 2 cells with the learned potential PET-MAD, 64 runs (186 atoms): 2,496 to 8,073 s each on 4 vCPUs (AMD EPYC, Intel Xeon).", "r²SCAN relaxation, 127 runs (186 atoms): 136 to 1,476 s each on 16 vCPUs (AMD EPYC, Intel Xeon).", "HSE06 single point, 4 runs (186 atoms): 783 to 1,793 s each on 16 vCPUs (AMD EPYC, Intel Xeon)."]}